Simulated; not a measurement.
{"formula": "C29H33BNO2P", "space_group": "P1", "property": "band gap under pressure", "method": {"name": "r²SCAN+rVV10, from cells of slightly less and more volume with the shape and atoms relaxed, at 0 K", "program": "dft", "known_error": "In our tests of r²SCAN on nine mostly stiff crystals without moments, the gap's dE/d ln V was on average 1.0 eV from the measured one and its dE/dP 7 meV per GPa, though a soft crystal's error per GPa can be many times that."}, "notes": ["Its molecules, chains or layers are only weakly bound to one another, so the modulus, and any slope per GPa, is rough.", "The remaining notes are on the crystal's structure and ground state.", "In a crystal of molecules, the gap in r²SCAN+rVV10 was typically 35 to 45% narrower than by G₀W₀ in our tests."], "caution": "Some of these results are doubtful; see the notes after them.", "structure": {"cell": {"a": 7.594, "b": 9.191, "c": 10.246, "alpha": 95.06, "beta": 108.44, "gamma": 110.58}, "sites": [["C", "1a", 0, 0, 0], ["C", "1a", -0.0159, 0.3808, 0.9256], ["C", "1a", 0.0137, -0.0003, 0.6391], ["C", "1a", 0.0303, 0.3827, 0.3045], ["C", "1a", 0.0581, 0.995, 0.1422], ["C", "1a", 0.0525, 0.1588, 0.6849], ["C", "1a", 0.1266, 0.3114, 0.4], ["C", "1a", 0.1339, 0.5412, 0.3042], ["C", "1a", 0.1607, 0.9419, 0.6972], ["C", "1a", 0.2, 0.7233, 0.9911], ["C", "1a", 0.2135, 0.4528, 0.9689], ["C", "1a", 0.2377, 0.2615, 0.7885], ["C", "1a", 0.2799, 0.4329, 0.8429], ["C", "1a", 0.3243, 0.3975, 0.4963], ["C", "1a", 0.3318, 0.6288, 0.3977], ["C", "1a", 0.3471, 0.0441, 0.7997], ["C", "1a", 0.3855, 0.2031, 0.8449], ["C", "1a", 0.4267, 0.5564, 0.4957], ["C", "1a", 0.4382, 0.7984, 0.3976], ["C", "1a", 0.4461, 0.9148, 0.4988], ["C", "1a", 0.5289, 0.0755, 0.4988], ["C", "1a", 0.5251, 0.8458, 0.2978], ["C", "1a", 0.6068, 0.1228, 0.3963], ["C", "1a", 0.6068, 0.0084, 0.2982], ["C", "1a", 0.6573, 0.8236, 0.9599], ["C", "1a", 0.7142, 0.8187, 0.1024], ["C", "1a", 0.7261, 0.5755, 0.6752], ["C", "1a", 0.8002, 0.9136, 0.9088], ["C", "1a", 0.9166, 0.9036, 0.1929], ["H", "1a", 0.0485, 0.1884, 0.4023], ["H", "1a", 0.0588, 0.5992, 0.2319], ["H", "1a", 0.0567, 0.6904, 0.0077], ["H", "1a", 0.1109, 0.07, 0.96], ["H", "1a", 0.1302, 0.8177, 0.6615], ["H", "1a", 0.1704, 0.7173, 0.8791], ["H", "1a", 0.2106, 0.4773, 0.6542], ["H", "1a", 0.214, 0.062, 0.2136], ["H", "1a", 0.2777, 0.3898, 0.0433], ["H", "1a", 0.2942, 0.8466, 0.0478], ["H", "1a", 0.3833, 0.8772, 0.5773], ["H", "1a", 0.3965, 0.3395, 0.5699], ["H", "1a", 0.4451, 0.5005, 0.8839], ["H", "1a", 0.4633, 0.0005, 0.8447], ["H", "1a", 0.5304, 0.2828, 0.9254], ["H", "1a", 0.532, 0.1626, 0.579], ["H", "1a", 0.5012, 0.7569, 0.8883], ["H", "1a", 0.4979, 0.4385, 0.2656], ["H", "1a", 0.6678, 0.2476, 0.3925], ["H", "1a", 0.6678, 0.4907, 0.1447], ["H", "1a", 0.671, 0.0459, 0.2201], ["H", "1a", 0.6504, 0.5251, 0.7457], ["H", "1a", 0.7449, 0.4826, 0.6134], ["H", "1a", 0.7782, 0.6185, 0.3434], ["H", "1a", 0.7552, 0.9156, 0.7976], ["H", "1a", 0.8733, 0.6693, 0.7382], ["H", "1a", 0.8752, 0.3176, 0.2314], ["H", "1a", 0.8682, 0.9203, 0.5595], ["H", "1a", 0.9118, 0.4313, 0.8431], ["H", "1a", 0.9242, 0.2524, 0.8852], ["H", "1a", 0.963, 0.8987, 0.3037], ["H", "1a", 0.9388, 0.2044, 0.6394], ["H", "1a", 0.9438, 0.4012, 0.0166], ["B", "1a", 0.6262, 0.5405, 0.2402], ["P", "1a", 0.5322, 0.6973, 0.1706], ["O", "1a", 0.1835, 0.5013, 0.7381], ["O", "1a", 0.6181, 0.6499, 0.5854], ["N", "1a", 0.303, 0.621, 0.0437]], "relaxed_in": "r²SCAN+rVV10", "starting_structure": "a measured one from the Crystallography Open Database"}, "values": {"gap_slope_with_pressure_meV_per_GPa": -112, "gap_slope_with_log_volume_eV": 1.21, "least_direct_gap_slope_with_log_volume_eV": 0.87, "hydrostatic_bulk_modulus_GPa": 10.8}, "ground_state": {"method": "r²SCAN+rVV10", "program": "dft", "energy_above_hull_meV_per_atom": 217, "band_gap_eV": 3.49, "magnetic_order": "none"}, "notes_on_the_results": {"notes": ["With 2% less and more volume (steps of 0.02 in ln V), and the shape and atoms relaxed, the pressure changes by +0.23 and −0.20 GPa, which is a bulk modulus of 10.8 GPa. Each 1% of volume changes a by 0.22%, b by 0.37% and c by 0.28%, and the angles too.", "The r²SCAN+rVV10 gap changes by −25 meV when squeezed and by +24 meV when stretched, so dE/d ln V is 1.21 eV and dE/dP is −112.1 meV per GPa.", "The least direct gap changes by −18 meV when squeezed and by +17 meV when stretched, so its dE/d ln V is 0.87 eV and its dE/dP is −80.6 meV per GPa.", "A slope of under 1 eV in the volume is within the method's error, so even its sign is unsure."]}, "run_times": {"this_property": ["r²SCAN+rVV10 relaxation in a fixed cell, 11 runs (67 atoms, 72 k-points): from 98 s (1 step) to 6.8 min (9 steps) on 16 vCPUs (Intel Xeon), summing to 46 min.", "r²SCAN+rVV10 single point with band energies, 3 runs (67 atoms, 18 k-points, bands at 67 k-points): 38 to 88 s each on 16 vCPUs, summing to 3.3 min.", "Together these used 13 vCPU-hours."]}}